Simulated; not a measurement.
{"formula": "CaNb4O11", "space_group": "P6_322", "property": "shifts of the vibrations at Γ with pressure", "method": {"name": "harmonic modes at Γ, from force constants by perturbation theory in r²SCAN, in cells with 2% less and more volume, with the shape and atoms relaxed", "program": "The DFT code, with our own scripts for the modes and their slopes", "known_error": "In our tests on 14 insulators without moments, half of 62 measured slopes, all under 10 cm⁻¹ per GPa, were met within 0.4, and nine in ten within 1.1."}, "notes": ["A Grüneisen parameter is −d ln ν/d ln V, and a slope is that times the frequency over the bulk modulus, both at zero pressure and 0 K.", "In our tests, two codes' Grüneisen parameters differed by up to 0.15 for lines above 170 cm⁻¹, and mostly by up to 0.4 for those from 90 to 150, and none under 90 was compared. For a line near 90 cm⁻¹ that pressure softens fast, they were −5.9 and −4.4.", "Polar modes are taken at their transverse frequencies.", "The remaining notes are on the crystal's structure and ground state.", "In a wide-gap oxide of Ti, V, Nb, Ta, Mo or W, the gap in r²SCAN is typically 0 to 15% below the measured edge of absorption, by our tests."], "structure": {"cell": {"a": 6.235, "c": 12.281}, "sites": [["Ca", "2c", "1/3", "2/3", 0.25], ["Nb", "2d", "1/3", "2/3", 0.75], ["Nb", "6g", 0.6426, 0, 0], ["O", "4f", "1/3", "2/3", 0.0345], ["O", "6g", 0.2436, 0, 0], ["O", "12i", 0.0546, 0.4368, 0.6553]], "relaxed_in": "r²SCAN", "starting_structure": "a guess, made by putting other elements into another crystal's structure, and relaxing or resizing it with learned potentials"}, "values": {"highest_mode_slope_cm-1_per_GPa": 5.1, "highest_mode_gruneisen_parameter": 1.01, "least_gruneisen_parameter_of_modes_from_50_cm-1": -1.67, "modes": [{"frequency_cm-1": 67, "symmetry": "A2", "allowed_in": "infrared", "gruneisen_parameter": 17.5, "slope_cm-1_per_GPa": 6.7, "kinetic_energy_and_motion": "Nb 57%, O 34%"}, {"frequency_cm-1": 76, "symmetry": "E2", "allowed_in": "Raman", "gruneisen_parameter": 0.3, "slope_cm-1_per_GPa": 0.1, "kinetic_energy_and_motion": "Nb 81%, O 18%"}, {"frequency_cm-1": 103, "symmetry": "E1", "allowed_in": "Raman and infrared", "gruneisen_parameter": 1.6, "slope_cm-1_per_GPa": 0.9, "kinetic_energy_and_motion": "Nb 81%"}, {"frequency_cm-1": 119, "symmetry": "E2", "allowed_in": "Raman", "gruneisen_parameter": -0.3, "slope_cm-1_per_GPa": -0.2, "kinetic_energy_and_motion": "Nb 54%, Ca 31%, O 16%"}, {"frequency_cm-1": 121, "symmetry": "E1", "allowed_in": "Raman and infrared", "gruneisen_parameter": 0.7, "slope_cm-1_per_GPa": 0.5, "kinetic_energy_and_motion": "Nb 66%, O 18%, Ca 17%"}, {"frequency_cm-1": 133, "symmetry": "B1", "allowed_in": "neither Raman nor infrared", "gruneisen_parameter": 3.8, "slope_cm-1_per_GPa": 2.9, "kinetic_energy_and_motion": "Ca 80%"}, {"frequency_cm-1": 150, "symmetry": "A2", "allowed_in": "infrared", "gruneisen_parameter": 4.7, "slope_cm-1_per_GPa": 4.0, "kinetic_energy_and_motion": "Ca 74%, O 26%"}, {"frequency_cm-1": 153, "symmetry": "E2", "allowed_in": "Raman", "gruneisen_parameter": 3.1, "slope_cm-1_per_GPa": 2.7, "kinetic_energy_and_motion": "O 58%, Nb 32%"}, {"frequency_cm-1": 158, "symmetry": "B2", "allowed_in": "neither Raman nor infrared", "gruneisen_parameter": -0.9, "slope_cm-1_per_GPa": -0.8, "kinetic_energy_and_motion": "O 57%, Nb 43%"}, {"frequency_cm-1": 179, "symmetry": "E1", "allowed_in": "Raman and infrared", "gruneisen_parameter": -1.67, "slope_cm-1_per_GPa": -1.7, "kinetic_energy_and_motion": "O 93%"}, {"frequency_cm-1": 186, "symmetry": "E1", "allowed_in": "Raman and infrared", "gruneisen_parameter": 3.27, "slope_cm-1_per_GPa": 3.5, "kinetic_energy_and_motion": "O 43%, Ca 37%, Nb 20%"}, {"frequency_cm-1": 192, "symmetry": "E2", "allowed_in": "Raman", "gruneisen_parameter": -0.44, "slope_cm-1_per_GPa": -0.5, "kinetic_energy_and_motion": "O 74%, Nb 23%"}, {"frequency_cm-1": 195, "symmetry": "A2", "allowed_in": "infrared", "gruneisen_parameter": -1.23, "slope_cm-1_per_GPa": -1.4, "kinetic_energy_and_motion": "O 94%"}, {"frequency_cm-1": 204, "symmetry": "E2", "allowed_in": "Raman", "gruneisen_parameter": 1.15, "slope_cm-1_per_GPa": 1.3, "kinetic_energy_and_motion": "O 46%, Ca 38%, Nb 16%"}, {"frequency_cm-1": 206, "symmetry": "B2", "allowed_in": "neither Raman nor infrared", "gruneisen_parameter": -0.05, "slope_cm-1_per_GPa": -0.1, "kinetic_energy_and_motion": "O 85%, Nb 15%"}, {"frequency_cm-1": 207, "symmetry": "B1", "allowed_in": "neither Raman nor infrared", "gruneisen_parameter": -1.37, "slope_cm-1_per_GPa": -1.6, "kinetic_energy_and_motion": "O 74%, Nb 21%"}, {"frequency_cm-1": 214, "symmetry": "A1", "allowed_in": "Raman", "gruneisen_parameter": -1.11, "slope_cm-1_per_GPa": -1.4, "kinetic_energy_and_motion": "O 98%"}, {"frequency_cm-1": 215, "symmetry": "B1", "allowed_in": "neither Raman nor infrared", "gruneisen_parameter": 0.62, "slope_cm-1_per_GPa": 0.8, "kinetic_energy_and_motion": "Nb 60%, O 40%"}, {"frequency_cm-1": 216, "symmetry": "E2", "allowed_in": "Raman", "gruneisen_parameter": 0.62, "slope_cm-1_per_GPa": 0.8, "kinetic_energy_and_motion": "O 54%, Nb 42%"}, {"frequency_cm-1": 230, "symmetry": "A1", "allowed_in": "Raman", "gruneisen_parameter": 0.26, "slope_cm-1_per_GPa": 0.3, "kinetic_energy_and_motion": "Nb 84%, O 16%"}, {"frequency_cm-1": 231, "symmetry": "E1", "allowed_in": "Raman and infrared", "gruneisen_parameter": 1.38, "slope_cm-1_per_GPa": 1.8, "kinetic_energy_and_motion": "O 48%, Ca 26%, Nb 26%"}, {"frequency_cm-1": 252, "symmetry": "E2", "allowed_in": "Raman", "gruneisen_parameter": 0.47, "slope_cm-1_per_GPa": 0.7, "kinetic_energy_and_motion": "O 63%, Nb 23%"}, {"frequency_cm-1": 280, "symmetry": "E1", "allowed_in": "Raman and infrared", "gruneisen_parameter": 0.43, "slope_cm-1_per_GPa": 0.7, "kinetic_energy_and_motion": "O 83%, Nb 17%"}, {"frequency_cm-1": 285, "symmetry": "B1", "allowed_in": "neither Raman nor infrared", "gruneisen_parameter": -0.33, "slope_cm-1_per_GPa": -0.5, "kinetic_energy_and_motion": "Nb 51%, O 36%"}, {"frequency_cm-1": 290, "symmetry": "B2", "allowed_in": "neither Raman nor infrared", "gruneisen_parameter": 0.75, "slope_cm-1_per_GPa": 1.2, "kinetic_energy_and_motion": "Nb 74%, O 26%"}, {"frequency_cm-1": 296, "symmetry": "A2", "allowed_in": "infrared", "gruneisen_parameter": 0.39, "slope_cm-1_per_GPa": 0.7, "kinetic_energy_and_motion": "Nb 56%, O 44%"}, {"frequency_cm-1": 306, "symmetry": "B1", "allowed_in": "neither Raman nor infrared", "gruneisen_parameter": 1.51, "slope_cm-1_per_GPa": 2.6, "kinetic_energy_and_motion": "O 63%, Nb 37%"}, {"frequency_cm-1": 313, "symmetry": "E2", "allowed_in": "Raman", "gruneisen_parameter": 1.05, "slope_cm-1_per_GPa": 1.9, "kinetic_energy_and_motion": "O 90%"}, {"frequency_cm-1": 318, "symmetry": "E1", "allowed_in": "Raman and infrared", "gruneisen_parameter": 1.0, "slope_cm-1_per_GPa": 1.8, "kinetic_energy_and_motion": "O 75%, Nb 24%"}, {"frequency_cm-1": 319, "symmetry": "A1", "allowed_in": "Raman", "gruneisen_parameter": 0.92, "slope_cm-1_per_GPa": 1.7, "kinetic_energy_and_motion": "O 95%"}, {"frequency_cm-1": 333, "symmetry": "A2", "allowed_in": "infrared", "gruneisen_parameter": 2.0, "slope_cm-1_per_GPa": 3.8, "kinetic_energy_and_motion": "O 67%, Nb 32%"}, {"frequency_cm-1": 345, "symmetry": "E2", "allowed_in": "Raman", "gruneisen_parameter": 1.15, "slope_cm-1_per_GPa": 2.2, "kinetic_energy_and_motion": "Nb 58%, O 42%"}, {"frequency_cm-1": 345, "symmetry": "B2", "allowed_in": "neither Raman nor infrared", "gruneisen_parameter": 1.03, "slope_cm-1_per_GPa": 2.0, "kinetic_energy_and_motion": "O 73%, Nb 27%"}, {"frequency_cm-1": 346, "symmetry": "A2", "allowed_in": "infrared", "gruneisen_parameter": -0.11, "slope_cm-1_per_GPa": -0.2, "kinetic_energy_and_motion": "O 82%, Nb 15%"}, {"frequency_cm-1": 355, "symmetry": "E1", "allowed_in": "Raman and infrared", "gruneisen_parameter": 0.98, "slope_cm-1_per_GPa": 2.0, "kinetic_energy_and_motion": "O 63%, Nb 37%"}, {"frequency_cm-1": 373, "symmetry": "E1", "allowed_in": "Raman and infrared", "gruneisen_parameter": 1.5, "slope_cm-1_per_GPa": 3.2, "kinetic_energy_and_motion": "O 97%"}, {"frequency_cm-1": 386, "symmetry": "E2", "allowed_in": "Raman", "gruneisen_parameter": 2.03, "slope_cm-1_per_GPa": 4.5, "kinetic_energy_and_motion": "O 91%; stretches Nb–O"}, {"frequency_cm-1": 396, "symmetry": "E2", "allowed_in": "Raman", "gruneisen_parameter": 1.39, "slope_cm-1_per_GPa": 3.1, "kinetic_energy_and_motion": "O 61%, Nb 39%"}, {"frequency_cm-1": 404, "symmetry": "A2", "allowed_in": "infrared", "gruneisen_parameter": 1.43, "slope_cm-1_per_GPa": 3.3, "kinetic_energy_and_motion": "Nb 54%, O 46%; stretches Nb–O"}, {"frequency_cm-1": 408, "symmetry": "B2", "allowed_in": "neither Raman nor infrared", "gruneisen_parameter": 0.45, "slope_cm-1_per_GPa": 1.1, "kinetic_energy_and_motion": "O 86%"}, {"frequency_cm-1": 420, "symmetry": "E1", "allowed_in": "Raman and infrared", "gruneisen_parameter": 1.8, "slope_cm-1_per_GPa": 4.3, "kinetic_energy_and_motion": "O 59%, Nb 41%; stretches Nb–O"}, {"frequency_cm-1": 456, "symmetry": "B1", "allowed_in": "neither Raman nor infrared", "gruneisen_parameter": 0.65, "slope_cm-1_per_GPa": 1.7, "kinetic_energy_and_motion": "O 96%"}, {"frequency_cm-1": 461, "symmetry": "E2", "allowed_in": "Raman", "gruneisen_parameter": 2.25, "slope_cm-1_per_GPa": 5.9, "kinetic_energy_and_motion": "O 97%; stretches Nb–O"}, {"frequency_cm-1": 463, "symmetry": "E1", "allowed_in": "Raman and infrared", "gruneisen_parameter": 2.27, "slope_cm-1_per_GPa": 6.0, "kinetic_energy_and_motion": "O 94%; stretches Nb–O"}, {"frequency_cm-1": 474, "symmetry": "A1", "allowed_in": "Raman", "gruneisen_parameter": -0.24, "slope_cm-1_per_GPa": -0.7, "kinetic_energy_and_motion": "O 91%"}, {"frequency_cm-1": 474, "symmetry": "B1", "allowed_in": "neither Raman nor infrared", "gruneisen_parameter": -0.22, "slope_cm-1_per_GPa": -0.6, "kinetic_energy_and_motion": "O 92%"}, {"frequency_cm-1": 481, "symmetry": "E2", "allowed_in": "Raman", "gruneisen_parameter": 2.07, "slope_cm-1_per_GPa": 5.7, "kinetic_energy_and_motion": "O 95%; stretches Nb–O"}, {"frequency_cm-1": 514, "symmetry": "A2", "allowed_in": "infrared", "gruneisen_parameter": 1.23, "slope_cm-1_per_GPa": 3.6, "kinetic_energy_and_motion": "O 79%, Nb 20%; stretches Nb–O"}, {"frequency_cm-1": 530, "symmetry": "A1", "allowed_in": "Raman", "gruneisen_parameter": 0.75, "slope_cm-1_per_GPa": 2.3, "kinetic_energy_and_motion": "O 100%"}, {"frequency_cm-1": 538, "symmetry": "B2", "allowed_in": "neither Raman nor infrared", "gruneisen_parameter": 1.33, "slope_cm-1_per_GPa": 4.1, "kinetic_energy_and_motion": "O 85%; stretches Nb–O"}, {"frequency_cm-1": 548, "symmetry": "E1", "allowed_in": "Raman and infrared", "gruneisen_parameter": 1.5, "slope_cm-1_per_GPa": 4.7, "kinetic_energy_and_motion": "O 90%; stretches Nb–O"}, {"frequency_cm-1": 571, "symmetry": "A2", "allowed_in": "infrared", "gruneisen_parameter": 2.51, "slope_cm-1_per_GPa": 8.1, "kinetic_energy_and_motion": "O 99%; stretches Nb–O"}, {"frequency_cm-1": 577, "symmetry": "B2", "allowed_in": "neither Raman nor infrared", "gruneisen_parameter": 2.2, "slope_cm-1_per_GPa": 7.2, "kinetic_energy_and_motion": "O 97%; stretches Nb–O"}, {"frequency_cm-1": 586, "symmetry": "E1", "allowed_in": "Raman and infrared", "gruneisen_parameter": 1.93, "slope_cm-1_per_GPa": 6.4, "kinetic_energy_and_motion": "O 98%; stretches Nb–O"}, {"frequency_cm-1": 608, "symmetry": "E2", "allowed_in": "Raman", "gruneisen_parameter": 1.72, "slope_cm-1_per_GPa": 5.9, "kinetic_energy_and_motion": "O 98%; stretches Nb–O"}, {"frequency_cm-1": 634, "symmetry": "E1", "allowed_in": "Raman and infrared", "gruneisen_parameter": 1.94, "slope_cm-1_per_GPa": 7.0, "kinetic_energy_and_motion": "O 99%; stretches Nb–O"}, {"frequency_cm-1": 645, "symmetry": "E2", "allowed_in": "Raman", "gruneisen_parameter": 1.88, "slope_cm-1_per_GPa": 6.9, "kinetic_energy_and_motion": "O 99%; stretches Nb–O"}, {"frequency_cm-1": 824, "symmetry": "B1", "allowed_in": "neither Raman nor infrared", "gruneisen_parameter": 1.01, "slope_cm-1_per_GPa": 4.7, "kinetic_energy_and_motion": "O 91%; stretches Nb–O"}, {"frequency_cm-1": 852, "symmetry": "E1", "allowed_in": "Raman and infrared", "gruneisen_parameter": 1.2, "slope_cm-1_per_GPa": 5.8, "kinetic_energy_and_motion": "O 100%; stretches Nb–O"}, {"frequency_cm-1": 858, "symmetry": "E2", "allowed_in": "Raman", "gruneisen_parameter": 1.18, "slope_cm-1_per_GPa": 5.8, "kinetic_energy_and_motion": "O 99%; stretches Nb–O"}, {"frequency_cm-1": 874, "symmetry": "A1", "allowed_in": "Raman", "gruneisen_parameter": 1.02, "slope_cm-1_per_GPa": 5.0, "kinetic_energy_and_motion": "O 100%; stretches Nb–O"}, {"frequency_cm-1": 883, "symmetry": "B2", "allowed_in": "neither Raman nor infrared", "gruneisen_parameter": 1.01, "slope_cm-1_per_GPa": 5.1, "kinetic_energy_and_motion": "O 91%; stretches Nb–O"}], "bulk_modulus_GPa": 176, "percent_change_of_axes_for_1_percent_of_volume": {"a": 0.37, "c": 0.27}}, "ground_state": {"method": "r²SCAN", "program": "dft", "energy_above_hull_meV_per_atom": 2, "magnetic_order": "none"}, "notes_on_the_results": {"notes": ["A separate calculation of its harmonic spectrum, by frozen waves, found no imaginary mode at its own wavevectors."]}, "run_times": {"this_property": ["r²SCAN relaxation in a fixed cell, 7 runs (32 atoms, 108 k-points): from 16 s (1 step) to 40 s (5 steps) on 16 vCPUs (AMD EPYC), summing to 3.4 min.", "r²SCAN DFPT Γ-point phonons with their ground state, 3 runs (32 atoms, 32 k-points): 56 to 67 s each on 16 vCPUs, summing to 3.1 min.", "Together these used 1.7 vCPU-hours."]}}